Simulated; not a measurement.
{"formula": "Zr6Co23", "space_group": "Fm-3m", "property": "magnetic moments under pressure", "method": {"name": "r²SCAN, from cells of slightly less and more volume with the shape and atoms relaxed, at 0 K", "program": "dft", "known_error": "In our tests of r²SCAN on three strongly magnetic metals, the net moment's fall with pressure was within 12% of the measured one in two of them, but three times too small in YFe₂, and in 29 crystals whose d ln m/d ln V was 1 or more, another meta-GGA found no magnetic order in half, and typically differed by a factor of two in the rest."}, "notes": ["The remaining notes are on the crystal's structure and ground state.", "r²SCAN can give a metal moments that are too large, or that the real one lacks, and can choose the wrong order."], "structure": {"cell": {"a": 11.482}, "sites": [["Zr", "24e", 0.2884, 0, 0], ["Co", "4a", 0, 0, 0], ["Co", "24d", 0, 0.25, 0.25], ["Co", "32f", 0.1221, 0.1221, 0.1221], ["Co", "32f", 0.3259, 0.3259, 0.3259]], "relaxed_in": "r²SCAN", "starting_structure": "a measured one from the Crystallography Open Database"}, "values": {"log_moment_slope_with_log_volume": 0.97, "hydrostatic_bulk_modulus_GPa": 173}, "ground_state": {"method": "r²SCAN", "program": "dft", "energy_above_hull_meV_per_atom": 0, "magnetic_order": "ferromagnetic"}, "notes_on_the_results": {"notes": ["With 2% less and more volume (steps of 0.02 in ln V), and the shape and atoms relaxed, in the same magnetic order, the pressure changes by +3.62 and −3.29 GPa, which is a bulk modulus of 173 GPa.", "The integral of the spin density's size, which is 1.60 μB per atom, changes by −1.94% when squeezed and by +1.94% when stretched, so d ln m/d ln V is 0.97. The net moment changes by −0.506 and +0.514 μB per formula unit."]}, "run_times": {"this_property": ["r²SCAN relaxation in a fixed cell, 3 runs (29 atoms, 6×6×6 k-mesh, spin-polarised, 3 steps): 44 to 51 s each on 16 vCPUs (AMD EPYC), summing to 2.4 min."]}}